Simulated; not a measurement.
{"step": "CH3CNCH2* → CH3CN* + CH2*", "face": "NiSi(010)", "about": "Part of a network of reactions for the thermal atomic layer deposition of NiSi on itself. The slab was cut from the crystal at rev-vdW-DF2's lattice (a = 5.156, b = 3.364, c = 5.600 Å), and is 6.7 Å thick, with its lowest 40% of atoms held and Ni and Si outermost. In rev-vdW-DF2 its surface energy is 16% above that of the lowest face that was tried, (111), at chemical potentials midway between those of the film's equilibria with its two neighbouring solids. In rev-vdW-DF2's tests of this slab with Cl, CO and an adatom, a finer k-mesh than the energies' moved an energy of adsorption by up to 0.01 eV (0.9%), a wider cell (where the site was the same) by 0.05 eV (3.9%), and more held layers by 0.03 eV (2.3%), where the percentages are of those energies' mean size. Large adsorbates in the wide cell also shift the top atoms sideways, by up to 0.5 Å, which those tests don't cover. ", "method": "Plane-wave PAW DFT in our DFT code. rev-vdW-DF2 made the structures and vibrations, from starts that learned potentials proposed, and r²SCAN+rVV10, optB88-vdW and RPBE are single points on those structures. optB88-vdW is close kin to rev-vdW-DF2, so their agreement shows little, and RPBE has no dispersion, so it binds large fragments too weakly. A star marks what is adsorbed. Each fragment is alone in its cell on a clean face, where a film that grows is crowded and rough. Energies are electronic, with no zero-point energy unless they say so. The slab is Ni40Si40, with its lowest 32 atoms held, in a cell of 1.16 nm² by 22.5 Å, with a dipole correction. Its k-mesh is 2×2 shifted for structures and 3×3 shifted for energies, which are extrapolated from a Gaussian smearing of 0.2 eV. Each energy had a search for lower electronic states. rev-vdW-DF2's also tested for a magnet, and the other methods have spin only where it found one. Wavenumbers are with the slab held still, so by the reduced mass the stretch of a bond to one of its atoms is too low, by up to about half where that atom is much the lighter. Reactants and products are each at their lowest found, and apart, from runs that aren't among those timed here. Atoms count as bonded within 1.22 times the sum of their covalent radii plus 0.1 Å, and hollows of different stacking aren't told apart.", "search": "The learned potential PET-MAD began 18 scans and 40 guesses with the bonds half made, and refined the lowest, which it also tried at 24 other places. Another learned potential climbed from 32 copies of the lowest tops. DFT tried 3 of the lowest paths, and a lower one may exist. Moves between sites and conformers are taken to be faster than the step. One calculator jumped between all these structures, which is the likely cause of any warning on its trajectory's energy.", "known_errors": ["Against 15 barriers of small molecules on Ru, Rh, Ir and NiAl, derived from measurements (three are those of functionals that match molecular beams, one of them RPBE), the mean absolute error was 0.41 eV (46% of the mean size) in rev-vdW-DF2, 0.50 (55%) in r²SCAN+rVV10, 0.35 (39%) in optB88-vdW and 0.16 (18%) in RPBE. On average rev-vdW-DF2 put the 7 from the gas 0.56 eV (77%) too low, the 5 splittings on the surface 0.29 eV (31%) too low and the 3 recombinations 0.28 eV (22%) too high. In rev-vdW-DF2, 29 differences between them of over 0.2 eV (0.87 on average) were 58% off, and 86% had the right sign. So rev-vdW-DF2 missed our pass mark (0.2 eV and 25%, with differences under 50% off and 85% right in sign). RPBE met it. Trends between faces are barely tested. No measured case had a halogen, a precursor or a large ligand, or was on Mo or a silicide.", "A random 162 steps were searched again on PET-MAD alone, about three times as hard and from another seed. In rev-vdW-DF2 its top was over 0.1 eV lower (about 14% of a typical barrier) in 24, and that much higher in 11. Only 10 of the lower ones were converged saddles that lead to the products, and those were at most 0.5 eV lower.", "As a test of the program alone, VASP made r²SCAN+rVV10 single points on the same structures for 1099 steps of smaller fragments without spin. Its barriers differed from our DFT code's by a mean 0.004 eV (0.6% of their mean size), and by at most 0.03."], "outcome": "The top is a saddle that was converged on DFT's forces, with a negative curvature along its mode. DFT relaxations from its two sides gave the structures before and after it. Those could stop at 0.05 eV/Å, so either may be a shelf and no true minimum.", "top_above_the_reactants_eV": {"rev-vdW-DF2": 1.15, "r²SCAN+rVV10": 1.19, "optB88-vdW": 1.06, "RPBE": 1.01, "range": "0.18 eV, 16% of their mean size (0.13 eV without RPBE)"}, "reaction_energy_eV": {"rev-vdW-DF2": -0.44, "r²SCAN+rVV10": -0.59, "optB88-vdW": -0.52, "RPBE": -0.69, "range": "0.25 eV, 45% of their mean size (0.15 eV without RPBE)", "signs": "agree"}, "rates": {"about": "By transition-state theory, at kT/h over the highest in free energy of the top and the two sides, with no tunnelling, diffusion or count of equivalent paths. Where two fragments meet, a constant is per site, and is to be multiplied by both coverages. The adsorbate's atoms vibrate harmonically on a rigid slab, with imaginary modes and those under 50 cm⁻¹ raised to that, which understates the entropy of what is loosely bound.", "°C": [200, 300, 400], "forward": {"rev-vdW-DF2_zero_point_change_to_the_top_eV": -0.12, "rev-vdW-DF2_prefactor_over_the_top_at_300_°C_per_s": "6.1e+13", "log10_rate_constant_per_s": {"rev-vdW-DF2": [2.6, 4.7, 6.1], "r²SCAN+rVV10": [2.2, 4.3, 5.8], "optB88-vdW": [3.6, 5.5, 6.8], "RPBE": [4.1, 5.9, 7.2], "range": [1.9, 1.6, 1.4], "range_without_RPBE": [1.4, 1.2, 1.0]}}, "backward": {"rev-vdW-DF2_zero_point_change_to_the_top_eV": -0.04, "rev-vdW-DF2_prefactor_over_the_top_at_300_°C_per_s": "9.7e+12", "log10_rate_constant_per_s": {"rev-vdW-DF2": [-3.5, -0.6, 1.5], "r²SCAN+rVV10": [-5.6, -2.3, 0.0], "optB88-vdW": [-3.4, -0.5, 1.5], "RPBE": [-4.7, -1.5, 0.7], "range": [2.2, 1.8, 1.5], "range_without_RPBE": [2.2, 1.8, 1.5]}}}, "in_rev-vdW-DF2": {"apart": {"CH3CNCH2*": "C to 1 Si; N to 1 Si; C to 1 Ni and 1 Si", "CH2*": "C to 2 Si", "CH3CN*": "C to 1 Si; N to 1 Si"}, "along_the_path": {"before": {"eV_against_the_top_on_the_structures_mesh": -1.15, "parting_C1–N4_Å": 1.47, "bonded": "C to 1 Si; N to 1 Si; C to 1 Ni and 1 Si"}, "top": {"eV_against_the_top_on_the_structures_mesh": 0.0, "parting_C1–N4_Å": 2.32, "bonded": "C to 1 Si (×2); N to 1 Si"}, "after": {"eV_against_the_top_on_the_structures_mesh": -1.39, "parting_C1–N4_Å": 2.88, "bonded": "C to 1 Ni and 2 Si; N to 1 Si; C to 1 Si"}}, "at_the_top": {"bonds_to_the_slab_Å": {"C1–Si(s)": [1.84], "N4–Si(s)": [1.76], "C5–Si(s)": [1.96]}, "own_bonds_Å": {"C1–H2": 1.09, "C1–H3": 1.1, "N4–C5": 1.3, "C5–C6": 1.5, "C6–H7": 1.1, "C6–H8": 1.1, "C6–H9": 1.1}, "bader_charge_e": -1.97, "bader_charges_e": {"C1": -0.77, "H2": 0.06, "H3": 0.05, "N4": -1.44, "C5": 0.04, "C6": 0.02, "H7": 0.03, "H8": 0.02, "H9": 0.02}, "work_function_eV": {"clean": 5.01, "with_it": 4.55}, "largest_move_of_a_slab_atom_Å": 0.17, "wavenumbers_cm-1": "223i 70 98 161 186 209 301 343 390 516 572 666 690 791 941 961 1051 1320 1333 1408 1417 1427 2925 2981 3002 3027 3102", "structure_Å": "C1 0.00 0.00 1.73; H2 0.67 -0.33 2.52; H3 -0.98 0.34 2.09; N4 -0.54 -2.24 1.43; C5 0.30 -3.21 1.58; C6 0.98 -3.46 2.90; H7 0.22 -3.63 3.68; H8 1.57 -2.57 3.20; H9 1.66 -4.32 2.85; Si(s) 0.69 0.59 0.13; Si(s) -1.45 -1.86 -0.03; Si(s) 0.67 -4.34 0.02"}}, "run_times": ["a search for a fragment's poses with the learned potential PET-MAD (89 atoms): 630 s on 16 vCPUs (AMD EPYC).", "a search for a step's saddles with the learned potential PET-MAD (89 atoms): 1,532 s on 16 vCPUs (Intel Xeon).", "rev-vdW-DF2 search for a saddle and its ends in our DFT code, with the learned potential PET-MAD choosing the steps, 2 runs (89 atoms): 343 to 939 s each on 16 vCPUs (AMD EPYC).", "rev-vdW-DF2 relaxation of a slab in our DFT code (80 atoms): 40 s on 16 vCPUs (Intel Xeon).", "rev-vdW-DF2 single point on a slab in our DFT code, with a search for lower electronic states, 3 runs (80 to 89 atoms): 25 to 479 s each on 16 vCPUs (AMD EPYC, Intel Xeon).", "r²SCAN+rVV10 single point on a slab in our DFT code, with a search for lower electronic states, 2 runs (80 to 89 atoms): 177 to 243 s each on 16 vCPUs (AMD EPYC, Intel Xeon).", "optB88-vdW single point on a slab in our DFT code, with a search for lower electronic states, 2 runs (80 to 89 atoms): 40 to 48 s each on 16 vCPUs (AMD EPYC, Intel Xeon).", "RPBE single point on a slab in our DFT code, with a search for lower electronic states, 2 runs (80 to 89 atoms): 28 to 46 s each on 16 vCPUs (AMD EPYC).", "searches for saddles and their ends with a learned potential, and not DFT (89 atoms): 20 s on one shared H100.", "rev-vdW-DF2 force constants of an adsorbate by finite differences in our DFT code, 2 runs (89 atoms): 452 to 862 s each on 16 vCPUs (AMD EPYC, Intel Xeon)."]}